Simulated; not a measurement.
{"reaction": "GeCl3(NHEt) → GeCl3 + NHEt", "what": "Loss of NHEt from trichloro(ethylamino)germane as a radical, in the gas", "ligands": {"NHEt": "ethylamido"}, "about": "Each species is calculated as one uncharged molecule in vacuum, in its lowest form found, whatever its form in a real solid, liquid or vapour. Molecules are chosen to fill series, and some have never been made.", "series": ["Loss of NHEt from MCl3(NHEt) as a radical, in the gas", "Loss of X from GeCl3X as a radical, in the gas"], "method": {"program": "The DFT code, in Gaussian basis sets, with all electrons and scalar relativity (X2C).", "structures": "Shapes, conformers and spins were searched with the learned potential OrbMol-v2. The lowest few of each spin were then relaxed in PBE0-D3(BJ), which also gave the harmonic vibrations. That used x2c-TZVPPall on C and H, and the energies' basis on other atoms.", "energies": "Single points on those structures, each with a search for lower electronic states, in x2c-TZVPPall (quadruple zeta from K on) with added diffuse functions, and with no counterpoise correction. Open shells are unrestricted, and so is a singlet where that lowers it. Each species has the spin that is lowest in ωB97M-V, which is the main method. ωB97M(2) is a double hybrid.", "CCSD(T)": "On restricted Hartree–Fock orbitals, in x2c-TZVPPall, plus MP2's change on going to x2c-QZVPPall with added diffuse functions. Hf to Hg instead have cc-pwCVTZ-PP and cc-pwCVQZ-PP, with core potentials. The valence is correlated, with any shells just under it, and the rest is frozen. It isn't extrapolated to a complete basis.", "thermal_terms": "An ideal gas at 1 bar, of rigid rotors with PBE0-D3(BJ)'s unscaled harmonic vibrations. The entropy of modes under about 100 cm⁻¹ is damped by Grimme's formula. Only one conformer counts, so entropies and free energies of floppy molecules are rough. All the methods share these terms, and the spin–orbit shift.", "charges_and_bond_orders": "Intrinsic charges and spin populations come from the DFT code's own form of intrinsic atomic orbitals, and bond orders are Wiberg–Mayer indices in similar orbitals.", "spin_orbit_coupling": "Only degenerate radicals' first-order lowering is counted, from their PBE0 orbitals, or for a free atom from the DFT code's built-in PBE atom."}, "check_against_measurements": "This reaction counts as unchecked, as the check had too few cases like it. On 36 measured main-group bond enthalpies (nearly all to H, halogens or alkyls, and none of them to Ga or In), ωB97M-V is off by a mean of 10 kJ/mol (3.1%), and passes the marks that were set beforehand.", "check_of_the_search": "Of 139 random reactions that were searched again, with 2.5 times the effort and other random starts, 0 of 263 species and 2 of 32 saddles came out over 4 kJ/mol lower. The largest fall in a barrier was 41 kJ/mol (13%). The reaction enthalpies moved by a mean of 0.1 kJ/mol (0.04%). That leaves out 1 whose repeat hadn't ended.", "products_less_reactants": {"enthalpy_at_298_K_kJ_per_mol": {"ωB97M-V": 322.1, "PBE0-D3(BJ)": 310.0, "r²SCAN-D4": 295.7, "ωB97M(2)": 338.1, "CCSD(T)": 338.4}, "agreement": "The 5 values agree on its sign. They span 43 kJ/mol, or 13% of ωB97M-V's.", "its_parts_kJ_per_mol": {"ωB97M-V electronic energy": 336.0, "spin–orbit shift": 0.0, "PBE0-D3(BJ) zero-point energy": -15.4, "heating to 298 K": 1.5}, "PBE0-D3(BJ)_entropy_at_298_K_J_per_mol_K": 180, "ωB97M-V_Gibbs_energy_at_1_bar_kJ_per_mol": {"298 K": 269, "500 K": 230, "700 K": 192}, "D3(BJ)_dispersion's_part_of_PBE0's_value_kJ_per_mol": 12.6}, "the_broken_bond_in_PBE0-D3(BJ)": {"ligand": "NHEt", "distances_Å": {"Ge–N": 1.793}, "bond_order": 0.91, "relaxed_force_constant_N_per_m": 350, "ligand's_intrinsic_charge_e": -0.24, "ligand's_Bader_charge_e": -0.43, "electronic_energy_to_part_the_unrelaxed_fragments_kJ_per_mol": 334, "their_relaxation_afterwards_kJ_per_mol": {"the rest": -2, "the ligand": -9}}, "ceilings_on_the_rate": {"method": "A rough ceiling, as no path was searched: the equilibrium constant, times the rate at which the two products would rejoin if every collision of hard spheres 5 Å across did so, and at most kT/h. A barrier to rejoining, a change of spin or the need to line up makes the real rate lower, perhaps by powers of ten. It's the forward rate alone, in the high-pressure limit, so a small molecule at a reactor's pressure can be far slower, and a surface far faster. The rates aren't checked against measurements, and an error of 10 kJ/mol changes one 8-fold at 300 °C. The methods share their entropies, whose error can be tenfold too, and isn't in the spread.", "200 °C": {"log10_of_the_rate_per_s": {"ωB97M-V": -16.2, "PBE0-D3(BJ)": -14.8, "r²SCAN-D4": -13.2, "ωB97M(2)": -17.9, "CCSD(T)": -18.0}, "spread_across_methods_in_powers_of_ten": 4.7, "in_ωB97M-V": {"set_by": "the products' parting", "ΔH_kJ_per_mol": 321, "log10_of_the_prefactor_of_exp(−ΔH/RT)_per_s": 19.3}}, "300 °C": {"log10_of_the_rate_per_s": {"ωB97M-V": -9.9, "PBE0-D3(BJ)": -8.8, "r²SCAN-D4": -7.5, "ωB97M(2)": -11.4, "CCSD(T)": -11.4}, "spread_across_methods_in_powers_of_ten": 3.9, "in_ωB97M-V": {"set_by": "the products' parting", "ΔH_kJ_per_mol": 320, "log10_of_the_prefactor_of_exp(−ΔH/RT)_per_s": 19.2}}, "400 °C": {"log10_of_the_rate_per_s": {"ωB97M-V": -5.5, "PBE0-D3(BJ)": -4.6, "r²SCAN-D4": -3.5, "ωB97M(2)": -6.8, "CCSD(T)": -6.8}, "spread_across_methods_in_powers_of_ten": 3.3, "in_ωB97M-V": {"set_by": "the products' parting", "ΔH_kJ_per_mol": 319, "log10_of_the_prefactor_of_exp(−ΔH/RT)_per_s": 19.2}}}, "species": [{"species": "GeCl3(NHEt)", "name": "trichloro(ethylamino)germane", "formula": "C2H6Cl3GeN", "spin": "singlet", "starts_relaxed": {"by the learned potential": 24, "by DFT, until clearly higher": 3}, "in_PBE0-D3(BJ)": {"bonds_to_the_centre": [{"ligand": "Cl", "count": 2, "distances_Å": {"Ge–Cl": 2.122}, "bond_order": 0.89, "relaxed_force_constant_N_per_m": 267, "ligand's_intrinsic_charge_e": -0.28}, {"ligand": "Cl", "count": 1, "distances_Å": {"Ge–Cl": 2.141}, "bond_order": 0.84, "relaxed_force_constant_N_per_m": 243, "ligand's_intrinsic_charge_e": -0.31}, {"ligand": "NHEt", "count": 1, "distances_Å": {"Ge–N": 1.793}, "bond_order": 0.91, "relaxed_force_constant_N_per_m": 350, "ligand's_intrinsic_charge_e": -0.24}], "angles_degrees": {"Cl–Ge–Cl": [106, 108, 110], "Cl–Ge–N": [108, 109, 115]}, "centre's_charge_e": {"intrinsic": 1.12, "Bader": 2.04}, "dipole_moment_D": 2.81, "highest_filled_level_eV": -7.78, "orbital_gap_eV": 6.24, "zero_point_energy_kJ_per_mol": 229.3, "entropy_at_298_K_J_per_mol_K": 432, "strongest_harmonic_infrared_bands_[cm⁻¹,km/mol]": [[430, 68], [448, 92], [533, 88], [1141, 97], [3015, 36]], "atoms_Å": "Ge 0.000 0.000 0.000; Cl -1.001 1.517 -1.094; Cl -0.120 -1.855 -1.025; Cl -1.031 -0.278 1.856; C 4.060 0.007 0.693; C 2.615 -0.336 0.987; N 1.722 0.471 0.161; H 4.267 1.054 0.924; H 4.730 -0.606 1.299; H 4.288 -0.161 -0.360; H 2.408 -0.214 2.057; H 2.430 -1.387 0.748; H 1.833 1.465 0.310"}}, {"species": "GeCl3", "name": "germanium trichloride", "formula": "Cl3Ge", "spin": "doublet", "⟨S²⟩_in_ωB97M-V": 0.754, "starts_relaxed": {"by the learned potential": 16, "by DFT, until clearly higher": 3}, "in_PBE0-D3(BJ)": {"bonds_to_the_centre": [{"ligand": "Cl", "count": 3, "distances_Å": {"Ge–Cl": 2.149}, "bond_order": 0.96, "relaxed_force_constant_N_per_m": 230, "ligand's_intrinsic_charge_e": -0.26}], "angles_degrees": {"Cl–Ge–Cl": [109]}, "centre's_charge_e": {"intrinsic": 0.78, "Bader": 1.49}, "centre's_intrinsic_spin_population": 0.59, "dipole_moment_D": 1.15, "highest_filled_level_eV": -7.64, "orbital_gap_eV": 2.95, "zero_point_energy_kJ_per_mol": 9.8, "entropy_at_298_K_J_per_mol_K": 336, "strongest_harmonic_infrared_bands_[cm⁻¹,km/mol]": [[128, 3], [162, 4], [379, 9], [418, 183]], "atoms_Å": "Ge 0.000 0.000 0.000; Cl 1.586 -1.138 -0.899; Cl 0.638 2.044 0.179; Cl -0.378 -0.783 1.965"}}, {"species": "NHEt", "name": "ethylaminyl radical", "formula": "C2H6N", "smiles": "CC[NH]", "spin": "doublet", "⟨S²⟩_in_ωB97M-V": 0.754}], "run_times": ["search over shapes, conformers and spins, with the learned potential OrbMol-v2, 3 runs (4 to 13 atoms): 15 to 77 s each on 4 vCPUs (AMD EPYC, Intel Xeon).", "PBE0-D3(BJ) relaxations and vibrations, in the DFT code (13 atoms): 237 s on 8 vCPUs (AMD EPYC).", "single points in four functionals, with PBE0's charges and bond orders, in the DFT code (13 atoms): 103 s on 8 vCPUs (AMD EPYC).", "PBE0-D3(BJ) relaxations and vibrations, in the DFT code, 2 runs (4 to 9 atoms): 27 to 241 s each on 4 vCPUs (AMD EPYC).", "single points in four functionals, with PBE0's charges and bond orders, in the DFT code, 2 runs (4 to 9 atoms): 35 to 41 s each on 4 vCPUs (AMD EPYC).", "CCSD(T) in a triple-zeta basis, and MP2 in a quadruple-zeta one, in the DFT code (13 atoms): 176 s on 16 vCPUs (AMD EPYC).", "CCSD(T) in a triple-zeta basis, and MP2 in a quadruple-zeta one, in the DFT code, 2 runs (4 to 9 atoms): 43 to 48 s each on 8 vCPUs (AMD EPYC).", "PBE0-D3(BJ) single points of the two unrelaxed fragments, in the DFT code (4 atoms): 11 s on 4 vCPUs (AMD EPYC)."]}